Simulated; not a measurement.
{"formula": "Sr2AgIn3Sn4", "space_group": "P-4m2", "property": "optical response and colour of a metal", "method": {"name": "r²SCAN", "program": "dft", "known_error": "In our tests on 21 metals, its reflectance near 633 nm missed the measured one by 4 percentage points in the median, but by 19 to 28 in copper, TiN and AuAl₂, and in an earlier test by 38 in VN."}, "notes": ["The spectrum is that of independent particles, without local fields or spin–orbit coupling. The free electrons' damping isn't calculated, but taken as 0.1 eV. The transitions between bands are smeared by 0.1 eV, and their lifetimes, which would smooth peaks and dips, are left out.", "A reflectance is a flat surface's at normal incidence, and the colour is that of its mirror reflection in daylight. They and ε are means over polarisations. The film is free-standing and has that mean ε, and the sunlight is AM1.5G. The sphere is far smaller than the wavelength, and a value for a range is a mean over photon energy. The dip is the lowest clear local minimum from 390 to 750 nm, and its place is only rough.", "The lowest plasmon is taken as the first energy at which ε₁ rises through zero with an ε₂ under 2, or under 5 if that zero is sharp. The strongest peak of energy loss can lie far higher. Over 8 eV ε₁ often grazes zero, so the plasmon can be many eV wide, and another zero could have counted. Its energy hasn't been tested against measurement.", "The remaining notes are on the crystal's structure and ground state.", "r²SCAN puts grey tin, the reference for Sn, about 0.1 eV per atom too far below white tin, the metal (against the real difference in Mehl et al., arXiv:2010.07168). So a metal's formation energy can be about 0.1 eV too high for each Sn atom, as our fit to measured intermetallics also finds, with a wide scatter. That changes its energy above the hull only where elemental Sn is a competing phase."], "values": {"unscreened_plasma_energy_of_free_electrons_eV": 4.67, "least_unscreened_plasma_energy_over_polarisations_eV": 1.62, "polarisation_of_plasmon_and_onset": "across c", "lowest_plasmon_eV": 11.31, "interband_onset_eV": null, "reflectance_percent": {"450 nm": 61, "550 nm": 57, "633 nm": 60, "650 nm": 59}, "permittivity_at_633_nm": {"ε1": 1.1, "ε2": 30}, "dip_in_reflectance": {"wavelength_nm": 520, "reflectance_percent": 55}, "interband_ε2": {"0.5 eV": 37, "0.75 eV": 24, "1 eV": 16, "1.25 eV": 13, "1.5 eV": 19, "2 eV": 29, "3 eV": 17, "5 eV": 4.2}, "colour_CIELAB": {"L*": 81, "a*": 4, "b*": -2, "C*": 5}, "sunlight_absorbed_by_an_opaque_piece_percent": 39, "daylight_through_a_10_nm_film_percent": 19, "width_of_hyperbolic_range_eV": 0.38, "absorption_of_a_small_sphere_in_water_um2_per_um3": {"400 to 700 nm": 12, "700 to 1350 nm": 5.0}, "mean_interband_ε2_from_800_to_2500_nm": 20}, "structure": {"cell": {"a": 5.095, "c": 11.361}, "sites": [["Sr", "2g", 0, 0.5, 0.2348], ["Ag", "1a", 0, 0, 0], ["In", "1b", 0.5, 0.5, 0], ["In", "2g", 0, 0.5, 0.6299], ["Sn", "1c", 0.5, 0.5, 0.5], ["Sn", "1d", 0, 0, 0.5], ["Sn", "2g", 0, 0.5, 0.8754]], "relaxed_in": "r²SCAN", "starting_structure": "a calculated one from the Alexandria database"}, "ground_state": {"method": "r²SCAN", "program": "dft", "energy_above_hull_meV_per_atom": 99, "magnetic_order": "none"}, "notes_on_the_results": {"notes": ["The free electrons' plasma energy is 4.67 eV (5.6 across c and 1.6 along c). The plasmon is given for light polarised across c, where the crystal conducts best. With the transitions between bands, the lowest plasmon lies at 11.31 eV, where that polarisation's ε₁ rises through zero and ε₂, with the free electrons' part, is 0.32.", "Up to 8 eV, the mean ε₂ of the transitions between bands has a local peak of 29 at 1.9 eV. For light polarised across c, the ε₂ of the transitions between bands is already over 1 at 0.3 eV, the lowest energy that is looked at, so no onset is given. A clear window, in which it stays under 1 just above the plasmon, is looked for only where the plasmon lies under 5 eV.", "At 633 nm, by axis, ε is −3.0 + 24i across c and 9.2 + 41i along c. Depending on the polarisation, it reflects 59% across c and 62% along c, a contrast of 3 points.", "The absorption of a small sphere of it in water has no strong, clear peak between 0.5 and 5 eV, but rises to 122 μm² per μm³ by 5 eV. The sphere's plasmon needs ε₁ near −3.5 and a small ε₂.", "From 0.79 eV to 1.17 eV the crystal is hyperbolic: ε₁ is negative for one polarisation and positive for another, and in both larger in size than ε₂. The loss matters least at 1.00 eV, where ε is −30 + 23i across c and 19 + 9.5i along c. Its lower end is set by the positive ε₁, and just beyond it ε is 13 + 14i along c. Its upper end is set by the negative ε₁, and just beyond it ε is −16 + 16i across c."]}, "run_times": {"this_property": ["r²SCAN single point with independent-particle optics (10 atoms, 196 k-points, 98-point k-mesh for the optics, 159 bands, k·p interpolation between the k-points): 3.9 min on 4 vCPUs (Intel Xeon)."]}}